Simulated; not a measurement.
{"formula": "TaNb2In", "space_group": "P4/mmm", "property": "plasma frequency and Fermi velocity", "method": {"name": "r²SCAN", "program": "The DFT code and BoltzTraP2 26.3.1", "known_error": "In our tests on 28 metals, its plasma frequencies missed the measured ones by 13% in the median and were mostly too high, most of all in the magnets Fe and FeSn, at 1.7 and 2.6 times the measured."}, "notes": ["BoltzTraP2 interpolated the bands from 1575 irreducible k-points. The sums over the Fermi surface are at 300 K, without spin–orbit coupling. The plasma frequency is Drude's, unscreened. All electrons are taken to have one mean free path λ, which isn't calculated. Correlations that make electrons heavier are left out."], "values": {"plasma_frequency_eV": 3.76, "rms_fermi_velocity_1e5_m_per_s": 4.52, "resistivity_times_mean_free_path_1e-16_ohm_m2": 16.9, "lowest_plasma_frequency_eV": 2.76, "highest_plasma_frequency_eV": 4.17, "resistivity_times_mean_free_path_along_best_axis_1e-16_ohm_m2": 14.3, "resistivity_times_mean_free_path_along_worst_axis_1e-16_ohm_m2": 26.3}, "structure": {"cell": {"a": 3.428, "c": 6.401}, "sites": [["Ta", "1a", 0, 0, 0], ["Nb", "2h", 0.5, 0.5, 0.2315], ["In", "1b", 0, 0, 0.5]], "relaxed_in": "r²SCAN", "starting_structure": "a calculated one from the Alexandria database"}, "ground_state": {"method": "r²SCAN", "program": "dft", "energy_above_hull_meV_per_atom": 4, "magnetic_order": "none"}, "notes_on_the_results": {"notes": ["The plasma frequency is 4.17 eV in the ab plane and 2.76 along c, with a root mean square of 3.76. On their own k-mesh, these sums have 0.50 states per eV and atom at the Fermi level.", "The resistivity times λ is 14.3 × 10⁻¹⁶ Ω m² in the ab plane and 26.3 along c, with a harmonic mean of 16.9."]}, "run_times": {"this_property": ["r²SCAN single point with band energies, 6 runs (4 atoms, 576 k-points): from 8 s (bands at 105 k-points) to 16 s (bands at 320 k-points) on 4 vCPUs (AMD EPYC), summing to 74 s.", "r²SCAN single point with band energies (4 atoms, 576 k-points, bands at 1,575 k-points): 9 s on 16 vCPUs (AMD EPYC).", "BoltzTraP2, band interpolation and Boltzmann transport, 4 runs (4 atoms, 5 bands): from 4 s (252 irreducible k-points) to 19 s (1,575 irreducible k-points) on 4 vCPUs (AMD EPYC), summing to 37 s.", "Together these used 9.8 vCPU-minutes."]}}